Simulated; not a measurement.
{"formula": "Gd1.25La0.75Sn2O7", "space_group": "Fd-3m", "property": "random alloy", "of": {"alloy": "(Gd1-xLax)2Sn2O7", "x": 0.375}, "method": {"name": "r²SCAN on a special quasirandom cell of 88 atoms, at 0 K and without the entropy of mixing; the gap is HSE06's without spin–orbit coupling, from that cell's highest filled level to its lowest empty one", "program": "The DFT code, and icet 4.0 for the arrangement", "known_error": "In our tests on crystals other than halides to which it gave 4 to 6 eV, HSE06 missed 14 measured band gaps by 0.4 eV on average, nearly always too narrow, and 28 edges of absorption by as much, either way."}, "notes": ["The gap is that of one small arrangement, whose outermost levels may lie on a few atoms, so it can differ in a larger cell.", "In our tests two codes' mixing energies differed by up to 1.3 meV per atom, which here would be 0.03 eV in the interaction parameter.", "r²SCAN can choose the wrong magnetic order for an end member, or give one to a crystal that really has none.", "The distances are means over each shared site's 8 nearest atoms."], "values": {"band_gap_eV": 4.49, "mixing_energy_meV_per_atom": 1.2, "interaction_parameter_eV_per_shared_site": 0.027, "formation_energy_eV_per_atom": -2.805, "net_spin_moment_μB_per_atom": 0.0, "mean_sizes_of_spin_moments_in_atomic_spheres_μB": {"Gd": 6.85}, "density_g_per_cm3": 7.31, "volume_Å3_per_atom": 13.43, "volume_above_vegards_law_percent": 0.0, "mean_nearest_neighbour_distances_Å": {"Gd–O": 2.47, "La–O": 2.54}}, "structure": {"origin_choice": 2, "cell": {"a": 10.572}, "sites": [[{"Gd": 0.625, "La": 0.375}, "16c", 0, 0, 0], ["Sn", "16d", 0.5, 0.5, 0.5], ["O", "8a", 0.125, 0.125, 0.125], ["O", "48f", 0.4167, 0.125, 0.125]], "relaxed_in": "r²SCAN", "starting_structure": "one between the relaxed Gd2Sn2O7 and La2Sn2O7, both begun in the structure of Gd2Sn2O7, which is a calculated one from the Materials Project"}, "ground_state": {"method": "r²SCAN", "program": "dft", "energy_above_hull_meV_per_atom": 1}, "notes_on_the_results": {"notes": ["The cell's spins were started in the antiferromagnetic order that was found for Gd2Sn2O7. No other start was tried, so a lower state may exist, and a real alloy's spins may be disordered. The mixing energy is taken from each end member's own lowest state, which for La2Sn2O7 has no moments.", "The search for the arrangement kept half of the La atoms on the sites of each direction of spin, as a random alloy has them on average.", "The structure is the supercell's average, in Gd2Sn2O7's symmetry, and the atoms lie up to 0.11 Å from its sites. A learned potential took the relaxation's first steps, and DFT finished it.", "The formation energy is relative to ferromagnetic hcp Gd, double hcp La, grey Sn and O₂ molecules."]}, "run_times": {"this_property": ["r²SCAN single point, 8 runs (22 atoms, spin-polarised): from 6 s (3×3×3 k-mesh, light settings) to 40 s (5×5×5 k-mesh) on 4 vCPUs, summing to 2.2 min.", "r²SCAN single point, 3 runs (spin-polarised): from 14 s (44 atoms, 32 k-points, light settings) to 4.6 min (88 atoms, 45 k-points) on 16 vCPUs, summing to 5.1 min.", "r²SCAN relaxation (22 atoms, 3×3×3 k-mesh, spin-polarised, 5 steps): 15 s on 4 vCPUs (Intel Xeon 6975P-C).", "r²SCAN relaxation (88 atoms, 12 k-points, spin-polarised, 5 steps): 4.1 min on 16 vCPUs (Intel Xeon).", "r²SCAN single point with band energies (22 atoms, 5×5×5 k-mesh, bands at 51 k-points, spin-polarised): 4 s on one H100 GPU.", "r²SCAN single point with band energies, 2 runs (22 atoms, spin-polarised): 25 s (3×3×3 k-mesh, bands at 10 k-points) and 68 s (5×5×5 k-mesh, bands at 4 k-points) on 4 vCPUs (Intel Xeon).", "r²SCAN single point with band energies, 2 runs (88 atoms, 45 k-points, spin-polarised): 7.3 min (bands at 7 k-points) and 17 min (bands at 36 k-points) on 16 vCPUs (Intel Xeon).", "r²SCAN+SOC single point with band energies (22 atoms, 3×3×3 k-mesh, bands at 10 k-points): 99 s on 16 vCPUs (AMD EPYC).", "The learned potential PET-MAD, first guess at the structure, which DFT may not use (22 atoms): 12 s on 4 vCPUs (AMD EPYC).", "r²SCAN single point, 2 runs (22 atoms): 10 s (3×3×3 k-mesh, spin-polarised) and 11 s (5×5×5 k-mesh) on 4 vCPUs (AMD EPYC).", "r²SCAN relaxation (22 atoms, 3×3×3 k-mesh, 4 steps): 9 s on 4 vCPUs (AMD EPYC).", "r²SCAN single point with band energies, 2 runs (22 atoms, 3×3×3 k-mesh): 7 s (bands at 2 k-points) and 16 s (bands at 20 k-points) on 4 vCPUs (AMD EPYC).", "The learned potential PET-OMat, relaxations of the shaken end members, with the choice of their supercell (88 atoms): 32 s on 4 vCPUs (AMD EPYC).", "icet and the learned potential PET-OMat, search for a special quasirandom structure, and its relaxation to start DFT from, 2 runs (88 atoms): 29 to 32 s each on 4 vCPUs (AMD EPYC).", "HSE06 single point (88 atoms, 8 k-points, spin-polarised): 5.3 min on 32 vCPUs (Intel Xeon).", "Together these used 13 vCPU-hours and 4 s of an H100.", "Of these, the runs added for a random alloy's supercell (methods run: r²SCAN, a learned potential, HSE06) used 12 vCPU-hours and 4 s of an H100.", "A calculation may also rest on runs that weren't added for it.", "Its runs, timed or not, include those on its pure end members."]}}